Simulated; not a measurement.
{"material": "Al₀.₈₁₂₅Ga₀.₁₈₇₅N/Al₀.₃₇₅Ga₀.₆₂₅N on AlN(0001)", "family": "junctions of wurtzite nitrides and oxides", "design": {"substrate": "AlN", "face": "0001", "first": "Al0.8125Ga0.1875N", "second": "Al0.375Ga0.625N"}, "junction": "Al₀.₈₁₂₅Ga₀.₁₈₇₅N/Al₀.₃₇₅Ga₀.₆₂₅N on AlN(0001)", "substrate": "AlN", "face": "0001", "method": "VASP. Each layer is strained to the substrate's lattice and relaxed in r²SCAN+rVV10. Its band edges are HSE06's, plus the shift that spin–orbit coupling gives the valence edge in r²SCAN. A superlattice of the two, relaxed in r²SCAN, lines them up. An alloy's conduction edge is the centre of its lowest unfolded valley.", "check_against_measurements": {"summary": "Against ten measured wurtzite junctions, all with GaN or ZnO as one side, changes in the barrier for holes were worse than predicting none. That comes from ScAlN on GaN, which missed a second-hand value (Jin et al., 2020, as quoted by Lonergan et al., 2026) by 0.79 eV. Our DFT code gives the same barrier within 0.01, and the cause is unchecked. Scandium was left out of these rules after that was seen. The other nine missed by 0.07 on average, where their measured barriers average only 0.11 and none is over 0.25, so they miss the bar too. Of four barriers for electrons, two came out at about half the measured value, and one at over twice it. Larger barriers are unchecked, and the gaps weren't scored.", "properties": {"barrier for electrons": {"bar": "missed, with only four measured junctions against the six needed, which were 0.18 eV off on barriers that average 0.33", "least_change_taken_as_resolved": "0.35 eV"}, "barrier for holes": {"bar": "missed, with an error in a change of 0.25 eV, or 0.09 without one junction with scandium, where predicting no change has 0.17 and the bar is half of that", "least_change_taken_as_resolved": "0.35 eV"}}, "failed": {"barrier for holes, counting one junction with scandium, which was then left out of the family": "an error in a change of 0.25 eV, against a bar of 0.09 and 0.17 for predicting no change"}}, "limits": "The atoms are at rest and the interfaces abrupt. Each layer is taken as coherent and uniform, whether or not it could be grown so. This method's gaps are mostly too small, by up to about 0.3 eV in cubic III–V compounds, 0.5 in cubic II–VI ones and 0.9 in ZnO, so it can close a narrow gap that is really open. On this polar face the layers' polarisation gives them fields. The barriers are the steps at the interfaces, without those. An alloy's small cell can split its top valence bands without any strain, which lifts its valence edge. The small cell also mixes the valleys, so the conduction edge can lie 0.3 eV above the cell's lowest level, and is then uncertain by about 0.1. The line-up is the mean over two cuts of the alloy's cell, of which the first is shown.", "definition": "A barrier is the step in energy that a carrier meets in passing from the first layer into the second, as the mean of the superlattice's two interfaces. For electrons it is the second layer's conduction edge less the first's, and for holes the first layer's valence edge less the second's.", "barriers_eV": {"HSE06": {"electrons": -0.624, "holes": -0.425}, "HSE06 with spin–orbit coupling": {"electrons": -0.624, "holes": -0.423}}, "alignment_as_calculated": "of type I, with both carriers in the second layer", "fields_along_0001_in_the_superlattices_layers_MV_per_cm": [3.0, -2.6], "first_layer": {"material": "Al0.8125Ga0.1875N", "cell": "one special quasirandom structure of 32 atoms", "unstrained_a_by_Vegards_law_A": 3.117, "mean_strain_in_plane_percent": -0.48, "strain_along_growth_axis_percent": 0.36, "mean_tensile_stress_in_plane_GPa": -2.2, "mean_bond_lengths_A": {"Al–N": 1.886, "Ga–N": 1.936}, "band_gap_eV": {"HSE06": 5.183, "HSE06 with spin–orbit coupling": 5.18}, "HSE06_valleys_above_conduction_edge_eV": {"Γ": [0.0], "U": [0.96, 0.95, 0.95], "K": [1.15], "M": [1.86, 1.8, 1.8]}, "r2SCAN_splitting_of_top_two_valence_bands_by_strain_and_the_cells_low_symmetry_eV": 0.014, "structure_before_relaxing": {"cell_A": [[6.204, 0.0, 0.0], [-3.102, 5.373, 0.0], [0.0, 0.0, 10.049]], "symbols": ["Al", "N", "Al", "N", "Al", "N", "Al", "N", "Al", "N", "Al", "N", "Al", "N", "Ga", "N", "Ga", "N", "Al", "N", "Al", "N", "Al", "N", "Ga", "N", "Al", "N", "Al", "N", "Al", "N"], "positions_A": [[-0.0, 1.791, 1.256], [-0.0, 1.791, 3.14], [1.551, 0.895, 3.768], [1.551, 0.895, 0.628], [-0.0, 1.791, 6.281], [-0.0, 1.791, 8.165], [1.551, 0.895, 8.793], [1.551, 0.895, 5.653], [-1.551, 4.477, 1.256], [-1.551, 4.477, 3.14], [-0.0, 3.582, 3.768], [-0.0, 3.582, 0.628], [-1.551, 4.477, 6.281], [-1.551, 4.477, 8.165], [-0.0, 3.582, 8.793], [-0.0, 3.582, 5.653], [3.102, 1.791, 1.256], [3.102, 1.791, 3.14], [4.653, 0.895, 3.768], [4.653, 0.895, 0.628], [3.102, 1.791, 6.281], [3.102, 1.791, 8.165], [4.653, 0.895, 8.793], [4.653, 0.895, 5.653], [1.551, 4.477, 1.256], [1.551, 4.477, 3.14], [3.102, 3.582, 3.768], [3.102, 3.582, 0.628], [1.551, 4.477, 6.281], [1.551, 4.477, 8.165], [3.102, 3.582, 8.793], [3.102, 3.582, 5.653]]}, "structure_after_relaxing": {"cell_A": [[6.204, 0.0, 0.0], [-3.102, 5.373, 0.0], [0.0, 0.0, 10.056]], "symbols": ["Al", "N", "Al", "N", "Al", "N", "Al", "N", "Al", "N", "Al", "N", "Al", "N", "Ga", "N", "Ga", "N", "Al", "N", "Al", "N", "Al", "N", "Ga", "N", "Al", "N", "Al", "N", "Al", "N"], "positions_A": [[0.002, 1.785, 1.258], [-0.001, 1.787, 3.159], [1.547, 0.893, 3.771], [1.517, 0.876, 0.622], [0.001, 1.789, 6.264], [0.003, 1.753, 8.15], [1.548, 0.894, 8.776], [1.551, 0.895, 5.663], [-1.556, 4.482, 1.258], [-1.555, 4.479, 3.159], [-0.006, 3.578, 3.767], [-0.032, 3.563, 0.682], [-1.552, 4.479, 6.264], [-1.583, 4.499, 8.15], [-0.003, 3.58, 8.783], [-0.003, 3.58, 5.667], [3.103, 1.792, 1.252], [3.103, 1.791, 3.209], [4.657, 0.9, 3.784], [4.688, 0.916, 0.598], [3.1, 1.79, 6.272], [3.098, 1.789, 8.176], [4.654, 0.897, 8.762], [4.652, 0.899, 5.674], [1.559, 4.482, 1.266], [1.554, 4.479, 3.22], [3.108, 3.583, 3.784], [3.137, 3.602, 0.598], [1.551, 4.477, 6.26], [1.581, 4.495, 8.153], [3.104, 3.582, 8.762], [3.104, 3.58, 5.674]]}}, "second_layer": {"material": "Al0.375Ga0.625N", "cell": "one special quasirandom structure of 32 atoms", "unstrained_a_by_Vegards_law_A": 3.152, "mean_strain_in_plane_percent": -1.59, "strain_along_growth_axis_percent": 0.94, "mean_tensile_stress_in_plane_GPa": -7.6, "mean_bond_lengths_A": {"Al–N": 1.88, "Ga–N": 1.929}, "band_gap_eV": {"HSE06": 4.134, "HSE06 with spin–orbit coupling": 4.133}, "HSE06_valleys_above_conduction_edge_eV": {"Γ": [0.0], "U": [1.5, 1.5, 1.51], "K": [1.95], "M": [2.58, 2.58, 2.59]}, "r2SCAN_splitting_of_top_two_valence_bands_by_strain_and_the_cells_low_symmetry_eV": 0.017, "structure_before_relaxing": {"cell_A": [[6.204, 0.0, 0.0], [-3.102, 5.373, 0.0], [0.0, 0.0, 10.302]], "symbols": ["Al", "N", "Ga", "N", "Ga", "N", "Al", "N", "Ga", "N", "Al", "N", "Ga", "N", "Ga", "N", "Ga", "N", "Ga", "N", "Ga", "N", "Al", "N", "Ga", "N", "Ga", "N", "Al", "N", "Al", "N"], "positions_A": [[-0.0, 1.791, 1.288], [-0.0, 1.791, 3.219], [1.551, 0.895, 3.863], [1.551, 0.895, 0.644], [-0.0, 1.791, 6.439], [-0.0, 1.791, 8.371], [1.551, 0.895, 9.015], [1.551, 0.895, 5.795], [-1.551, 4.477, 1.288], [-1.551, 4.477, 3.219], [-0.0, 3.582, 3.863], [-0.0, 3.582, 0.644], [-1.551, 4.477, 6.439], [-1.551, 4.477, 8.371], [-0.0, 3.582, 9.015], [-0.0, 3.582, 5.795], [3.102, 1.791, 1.288], [3.102, 1.791, 3.219], [4.653, 0.895, 3.863], [4.653, 0.895, 0.644], [3.102, 1.791, 6.439], [3.102, 1.791, 8.371], [4.653, 0.895, 9.015], [4.653, 0.895, 5.795], [1.551, 4.477, 1.288], [1.551, 4.477, 3.219], [3.102, 3.582, 3.863], [3.102, 3.582, 0.644], [1.551, 4.477, 6.439], [1.551, 4.477, 8.371], [3.102, 3.582, 9.015], [3.102, 3.582, 5.795]]}, "structure_after_relaxing": {"cell_A": [[6.204, 0.0, 0.0], [-3.102, 5.373, 0.0], [0.0, 0.0, 10.3]], "symbols": ["Al", "N", "Ga", "N", "Ga", "N", "Al", "N", "Ga", "N", "Al", "N", "Ga", "N", "Ga", "N", "Ga", "N", "Ga", "N", "Ga", "N", "Al", "N", "Ga", "N", "Ga", "N", "Al", "N", "Al", "N"], "positions_A": [[-0.002, 1.787, 1.276], [-0.003, 1.83, 3.174], [1.545, 0.9, 3.856], [1.513, 0.913, 0.612], [-0.001, 1.796, 6.455], [0.001, 1.753, 8.398], [1.548, 0.896, 9.023], [1.553, 0.899, 5.792], [-1.556, 4.478, 1.284], [-1.52, 4.456, 3.233], [0.002, 3.575, 3.859], [0.002, 3.544, 0.656], [-1.544, 4.475, 6.453], [-1.58, 4.498, 8.402], [0.006, 3.583, 9.019], [0.035, 3.598, 5.761], [3.104, 1.792, 1.258], [3.105, 1.794, 3.199], [4.658, 0.897, 3.867], [4.69, 0.911, 0.602], [3.104, 1.788, 6.479], [3.101, 1.787, 8.437], [4.657, 0.889, 9.01], [4.652, 0.859, 5.815], [1.554, 4.48, 1.285], [1.519, 4.459, 3.228], [3.099, 3.582, 3.881], [3.099, 3.588, 0.578], [1.545, 4.476, 6.447], [1.58, 4.498, 8.344], [3.096, 3.587, 8.996], [3.069, 3.597, 5.827]]}}, "superlattice_before_relaxing": {"cell_A": [[6.204, 0.0, 0.0], [-3.102, 5.373, 0.0], [0.0, 0.0, 30.534]], "symbols": ["Al", "N", "Al", "N", "Al", "N", "Al", "N", "Al", "N", "Al", "N", "Al", "N", "Ga", "N", "Ga", "N", "Al", "N", "Al", "N", "Al", "N", "Ga", "N", "Al", "N", "Al", "N", "Al", "N", "Al", "N", "Al", "N", "Al", "N", "Al", "N", "Ga", "N", "Al", "N", "Ga", "N", "Al", "N", "Al", "N", "Ga", "N", "Ga", "N", "Al", "N", "Ga", "N", "Al", "N", "Ga", "N", "Ga", "N", "Ga", "N", "Ga", "N", "Ga", "N", "Al", "N", "Ga", "N", "Ga", "N", "Al", "N", "Al", "N", "Al", "N", "Ga", "N", "Ga", "N", "Al", "N", "Ga", "N", "Ga", "N", "Ga", "N", "Ga", "N"], "positions_A": [[0.002, 1.785, 1.258], [-0.001, 1.787, 3.159], [1.547, 0.893, 3.771], [1.517, 0.876, 0.622], [0.001, 1.789, 6.264], [0.003, 1.753, 8.15], [1.548, 0.894, 8.776], [1.551, 0.895, 5.663], [-1.556, 4.482, 1.258], [-1.555, 4.479, 3.159], [-0.006, 3.578, 3.767], [-0.032, 3.563, 0.682], [-1.552, 4.479, 6.264], [-1.583, 4.499, 8.15], [-0.003, 3.58, 8.783], [-0.003, 3.58, 5.667], [3.103, 1.792, 1.252], [3.103, 1.791, 3.209], [4.657, 0.9, 3.784], [4.688, 0.916, 0.598], [3.1, 1.79, 6.272], [3.098, 1.789, 8.176], [4.654, 0.897, 8.762], [4.652, 0.899, 5.674], [1.559, 4.482, 1.266], [1.554, 4.479, 3.22], [3.108, 3.583, 3.784], [3.137, 3.602, 0.598], [1.551, 4.477, 6.26], [1.581, 4.495, 8.153], [3.104, 3.582, 8.762], [3.104, 3.58, 5.674], [0.002, 1.785, 11.313], [-0.001, 1.787, 13.215], [1.547, 0.893, 13.826], [1.517, 0.876, 10.678], [-1.556, 4.482, 11.313], [-1.555, 4.479, 13.215], [-0.006, 3.578, 13.823], [-0.032, 3.563, 10.737], [3.103, 1.792, 11.307], [3.103, 1.791, 13.265], [4.657, 0.9, 13.84], [4.688, 0.916, 10.654], [1.559, 4.482, 11.321], [1.554, 4.479, 13.276], [3.108, 3.583, 13.84], [3.137, 3.602, 10.654], [-0.002, 1.787, 16.359], [-0.003, 1.83, 18.257], [1.545, 0.9, 18.939], [1.513, 0.913, 15.696], [-0.001, 1.796, 21.539], [0.001, 1.753, 23.481], [1.548, 0.896, 24.106], [1.553, 0.899, 20.876], [-1.556, 4.478, 16.368], [-1.52, 4.456, 18.317], [0.002, 3.575, 18.942], [0.002, 3.544, 15.739], [-1.544, 4.475, 21.536], [-1.58, 4.498, 23.486], [0.006, 3.583, 24.103], [0.035, 3.598, 20.845], [3.104, 1.792, 16.341], [3.105, 1.794, 18.282], [4.658, 0.897, 18.951], [4.69, 0.911, 15.685], [3.104, 1.788, 21.563], [3.101, 1.787, 23.521], [4.657, 0.889, 24.094], [4.652, 0.859, 20.898], [1.554, 4.48, 16.369], [1.519, 4.459, 18.311], [3.099, 3.582, 18.965], [3.099, 3.588, 15.662], [1.545, 4.476, 21.53], [1.58, 4.498, 23.427], [3.096, 3.587, 24.08], [3.069, 3.597, 20.911], [-0.002, 1.787, 26.66], [-0.003, 1.83, 28.558], [1.545, 0.9, 29.239], [1.513, 0.913, 25.996], [-1.556, 4.478, 26.668], [-1.52, 4.456, 28.617], [0.002, 3.575, 29.243], [0.002, 3.544, 26.04], [3.104, 1.792, 26.642], [3.105, 1.794, 28.583], [4.658, 0.897, 29.251], [4.69, 0.911, 25.986], [1.554, 4.48, 26.669], [1.519, 4.459, 28.612], [3.099, 3.582, 29.265], [3.099, 3.588, 25.962]]}, "superlattice_after_relaxing": {"cell_A": [[6.204, 0.0, 0.0], [-3.102, 5.373, 0.0], [0.0, 0.0, 30.534]], "symbols": ["Al", "N", "Al", "N", "Al", "N", "Al", "N", "Al", "N", "Al", "N", "Al", "N", "Ga", "N", "Ga", "N", "Al", "N", "Al", "N", "Al", "N", "Ga", "N", "Al", "N", "Al", "N", "Al", "N", "Al", "N", "Al", "N", "Al", "N", "Al", "N", "Ga", "N", "Al", "N", "Ga", "N", "Al", "N", "Al", "N", "Ga", "N", "Ga", "N", "Al", "N", "Ga", "N", "Al", "N", "Ga", "N", "Ga", "N", "Ga", "N", "Ga", "N", "Ga", "N", "Al", "N", "Ga", "N", "Ga", "N", "Al", "N", "Al", "N", "Al", "N", "Ga", "N", "Ga", "N", "Al", "N", "Ga", "N", "Ga", "N", "Ga", "N", "Ga", "N"], "positions_A": [[-0.0, 1.799, 1.267], [-0.0, 1.795, 3.161], [1.546, 0.892, 3.774], [1.513, 0.876, 0.662], [0.002, 1.788, 6.266], [0.003, 1.752, 8.145], [1.55, 0.894, 8.774], [1.55, 0.894, 5.66], [-1.544, 4.474, 1.261], [-1.547, 4.475, 3.158], [-0.005, 3.579, 3.785], [-0.038, 3.556, 0.6], [-1.553, 4.48, 6.266], [-1.583, 4.499, 8.145], [-0.002, 3.58, 8.782], [-0.002, 3.58, 5.672], [3.1, 1.789, 1.278], [3.103, 1.791, 3.221], [4.658, 0.899, 3.788], [4.688, 0.915, 0.642], [3.1, 1.79, 6.27], [3.099, 1.789, 8.167], [4.655, 0.897, 8.76], [4.654, 0.897, 5.671], [1.539, 4.471, 1.266], [1.548, 4.476, 3.217], [3.108, 3.585, 3.785], [3.134, 3.601, 0.649], [1.553, 4.478, 6.264], [1.583, 4.495, 8.149], [3.105, 3.582, 8.763], [3.105, 3.582, 5.669], [0.003, 1.783, 11.304], [0.001, 1.786, 13.195], [1.542, 0.893, 13.824], [1.519, 0.875, 10.667], [-1.554, 4.483, 11.309], [-1.552, 4.48, 13.204], [-0.006, 3.574, 13.811], [-0.032, 3.563, 10.728], [3.103, 1.79, 11.31], [3.103, 1.788, 13.262], [4.664, 0.9, 13.834], [4.688, 0.916, 10.644], [1.559, 4.483, 11.317], [1.553, 4.48, 13.264], [3.109, 3.586, 13.825], [3.138, 3.601, 10.648], [0.001, 1.795, 16.367], [-0.001, 1.835, 18.267], [1.545, 0.9, 18.945], [1.513, 0.912, 15.715], [-0.001, 1.796, 21.542], [0.0, 1.754, 23.486], [1.548, 0.898, 24.101], [1.552, 0.899, 20.885], [-1.544, 4.474, 16.376], [-1.515, 4.456, 18.328], [0.004, 3.577, 18.953], [-0.003, 3.539, 15.699], [-1.544, 4.475, 21.539], [-1.58, 4.499, 23.491], [0.007, 3.584, 24.099], [0.036, 3.599, 20.855], [3.103, 1.79, 16.36], [3.104, 1.793, 18.299], [4.66, 0.897, 18.953], [4.693, 0.915, 15.719], [3.105, 1.79, 21.559], [3.102, 1.788, 23.521], [4.656, 0.89, 24.09], [4.654, 0.859, 20.904], [1.546, 4.475, 16.365], [1.516, 4.458, 18.315], [3.099, 3.585, 18.964], [3.107, 3.586, 15.7], [1.546, 4.477, 21.531], [1.581, 4.499, 23.429], [3.095, 3.587, 24.076], [3.069, 3.599, 20.915], [-0.001, 1.787, 26.646], [-0.001, 1.83, 28.542], [1.539, 0.898, 29.239], [1.513, 0.915, 25.989], [-1.556, 4.481, 26.653], [-1.519, 4.46, 28.601], [-0.006, 3.571, 29.226], [0.002, 3.546, 26.037], [3.101, 1.791, 26.636], [3.098, 1.79, 28.581], [4.661, 0.901, 29.233], [4.689, 0.911, 25.985], [1.553, 4.481, 26.664], [1.515, 4.458, 28.614], [3.104, 3.584, 29.243], [3.097, 3.588, 25.962]]}, "run_times": ["r²SCAN+rVV10 relaxation of a strained layer in VASP, 2 runs (32 atoms): 638 to 836 s each on 16 vCPUs (AMD EPYC).", "r²SCAN and HSE06 levels of a strained layer in VASP, 2 runs (32 atoms): 1,143 to 1,508 s each on 16 vCPUs (AMD EPYC).", "r²SCAN levels of a strained layer, without and with spin–orbit coupling, in VASP, 2 runs (32 atoms): 364 to 513 s each on 16 vCPUs (AMD EPYC).", "r²SCAN relaxation of the superlattice in VASP, 2 runs (96 atoms): 1,327 to 1,510 s each on 60 vCPUs (AMD EPYC)."]}